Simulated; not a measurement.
{"formula": "ZnIn5Ga4", "space_group": "C2/m", "property": "orbital make-up of the electronic states", "method": {"name": "r²SCAN, with Löwdin's projections of the states", "program": "our DFT code", "known_error": "In our tests on 61 crystals, our DFT code and VASP agreed within 0.05 eV on a centre and 1 point on a share nine times in ten, but another choice of orbitals often changes a share by 10 to 60% of itself, and typically moves a centre by 0.1 eV, or by 0.3 for an early metal's d and 0.7 for a metal's p."}, "notes": ["Our DFT code projects the states on free atoms' orbitals, made orthogonal by Löwdin's method, and our own script averages over energy, so counts and shares are approximate.", "A shell's centre is the mean energy of the middle 80% of its filled states, over all its element's atoms, and its marks are the means around their 10% and 90% points. Its count includes its share of the bonds, so a formally empty shell has one too.", "In our tests against measurement (in arXiv:1505.05245 and arXiv:2007.11150), r²SCAN put the d states of Zn and Cd 1.6 to 3.2 eV too high.", "Energies are from the Fermi level, and states are counted down to −17 eV. A shell may have gaps between its marks, so its centre is a mean and needn't be a level. Weight in a distant band can pull a mark far out, and the centre too.", "Densities of states are of both spins, and are converged to about 5%, except beside narrow peaks and in dips. Those at the Fermi level are averaged over about 0.1 eV, so beside a steep edge they take in its tail.", "The rest of the states lies in shells that aren't named, such as most elements' outer s, or in no orbital, as between the atoms. Most metals' empty p shells aren't projected on, so their neighbours' counts and shares take in part of that weight.", "These states are calculated without spin–orbit coupling, which would split In 5p."], "caution": "The crystal's structure or ground state is in some doubt; see the notes after the results.", "values": {"filled_shells": {"Zn 3d": {"electrons_per_atom": 10.0, "centre_eV": -7.78, "lower_mark_eV": -8.1, "upper_mark_eV": -7.5}, "In 5s": {"electrons_per_atom": 1.3, "centre_eV": -4.52, "lower_mark_eV": -8.5, "upper_mark_eV": -1.1}, "In 5p": {"electrons_per_atom": 1.7, "centre_eV": -3.76, "lower_mark_eV": -8.5, "upper_mark_eV": -0.6}, "Ga 4s": {"electrons_per_atom": 1.3, "centre_eV": -5.55, "lower_mark_eV": -9.7, "upper_mark_eV": -1.2}, "Ga 4p": {"electrons_per_atom": 2.0, "centre_eV": -3.95, "lower_mark_eV": -8.5, "upper_mark_eV": -0.7}}, "states_at_the_fermi_level_per_eV_per_atom": 0.38, "mean_states_per_eV_per_atom_in_ranges_from_the_fermi_level": {"−1.5 to 0 eV": 0.39, "−0.3 to 0 eV": 0.39, "0 to 0.3 eV": 0.39, "0 to 1.5 eV": 0.42}, "shares_at_the_fermi_level_percent": {"In 5p": 37, "Ga 4p": 29, "In 5s": 16, "Ga 4s": 12, "the rest": 6}, "states_at_the_fermi_level_per_eV_per_atom_of_its_element": {"Zn 3d": 0.011, "In 5s": 0.12, "In 5p": 0.28, "Ga 4s": 0.11, "Ga 4p": 0.27}}, "structure": {"cell": {"a": 16.486, "b": 3.245, "c": 8.417, "beta": 100.14}, "sites": [["Zn", "2a", 0, 0, 0], ["In", "2c", 0, 0, 0.5], ["In", "4i", 0.3045, 0, 0.3662], ["In", "4i", 0.3714, 0, 0.7397], ["Ga", "4i", 0.1808, 0, 0.9836], ["Ga", "4i", 0.4422, 0, 0.2001]], "relaxed_in": "r²SCAN", "starting_structure": "a calculated one from the Alexandria database"}, "ground_state": {"method": "r²SCAN", "program": "our DFT code", "energy_above_hull_meV_per_atom": 91, "magnetic_order": "none"}, "notes_on_the_results": {"notes": ["Within 1.5 eV of the Fermi level the density of states, per eV and atom and averaged over about 0.1 eV, is highest (0.45) at the upper end of that range. Within 1.5 eV of the Fermi level it is lowest (0.36) at −0.80 eV.", "The remaining notes are on the crystal's structure and ground state.", "The crystal's relaxation moved far from the starting structure."]}, "run_times": {"this_property": ["Our DFT code, r²SCAN single point with density of states (10 atoms, 605 k-points, 3,528-point k-mesh for the density of states): 1.8 min on 16 vCPUs (AMD EPYC)."]}}